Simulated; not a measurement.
{"formula": "CrP4O11", "space_group": "P2_1/c", "property": "effective masses", "method": {"name": "r²SCAN+U without spin–orbit coupling or phonons, as the bare bands' conductivity masses, averaged over each edge's carriers at 300 K", "program": "The DFT code and BoltzTraP2 26.3.1"}, "notes": ["A carrier's mass is the harmonic mean over directions.", "The distance to the next band is the least at one k-point, among the states within 0.1 eV of the edge.", "A density-of-states mass is that of one band with both spins which would hold as many carriers.", "The moments are held in their order, which a real crystal may have lost at 300 K. Another order, even of nearly the same energy, can halve or double a heavy mass.", "Values are capped at 50 mₑ. A heavier mass is only rough, and the interpolation's noise can make it far too light.", "These masses can depend strongly on the U, and with the same U two codes differed by a quarter in one of our tests. Real carriers in such a crystal may hop as small polarons, which are left out.", "Coordinates of k are in the reciprocal axes of the conventional cell.", "The remaining notes are on the crystal's structure and ground state.", "In our tests on oxides, the gap in r²SCAN with a U missed measured ones by 0.5 eV on average, and was about as often too wide as too narrow.", "r²SCAN+U can choose the wrong magnetic order, or give one to a crystal that really has none."], "caution": "Some of these results are doubtful; see the notes after them.", "values": {"electron_mass_mₑ": 16, "electron_masses_by_direction_mₑ": {"along b": 9.0, "at 2° from a": 14, "at 2° from the normal to the ab plane": "over 50"}, "electron_density_of_states_mass_mₑ": 11, "effective_density_of_conduction_states_at_300_K_per_cm3": 8.7e+20, "conduction_bottom_at": "zone-boundary point k = (0.5, 0, 0)", "distance_to_the_next_conduction_band_of_its_spin_eV": 0.0, "distance_to_the_conduction_bottom_of_the_other_spin_eV": 0.37, "hole_mass_mₑ": 43, "hole_masses_by_direction_mₑ": {"at 2° from [101]": 16, "at 21° from a": "over 50", "along b": "over 50"}, "hole_density_of_states_mass_mₑ": 19, "effective_density_of_valence_states_at_300_K_per_cm3": 2e+21, "valence_top_at": "near k = (0.2, 0, −0.27)", "distance_to_the_next_valence_band_of_its_spin_eV": 0.0, "distance_to_the_valence_top_of_the_other_spin_eV": "over 3"}, "structure": {"cell": {"a": 5.161, "b": 22.905, "c": 7.439, "beta": 106.48}, "sites": [["Cr", "4e", 0.0327, 0.1202, 0.3638], ["P", "4e", 0.3383, 0.0743, 0.8216], ["P", "4e", 0.2669, 0.6811, 0.5926], ["P", "4e", 0.421, 0.7014, 1.0018], ["P", "4e", 0.477, 0.0426, 0.2202], ["O", "4e", 0.087, 0.0834, 0.6746], ["O", "4e", 0.0113, 0.6687, 0.4533], ["O", "4e", 0.271, 0.6756, 0.1245], ["O", "4e", 0.3372, 0.0643, 0.3542], ["O", "4e", 0.2846, 0.0563, 1.0113], ["O", "4e", 0.2297, 0.699, 0.7877], ["O", "4e", 0.242, 0.5595, 0.2701], ["O", "4e", 0.3059, 0.1811, 0.4952], ["O", "4e", 0.5267, 0.1291, 0.8678], ["O", "4e", 0.4597, 0.5277, 0.7186], ["O", "4e", 0.4486, 0.7295, 0.5394]], "relaxed_in": "r²SCAN+U (U = 1 eV on Cr)", "starting_structure": "a calculated one from the Materials Project"}, "ground_state": {"method": "r²SCAN+U", "program": "dft", "energy_above_hull_meV_per_atom": 67, "magnetic_order": "ferromagnetic", "kind_of_order_is_decided_in_this_method": false}, "notes_on_the_results": {"notes": ["Electrons, whose edge lies at the zone-boundary point k = (0.5, 0, 0): 9.01 mₑ along b, 13.7 at 2° from a and 150 at 2° from the normal to the ab plane, with a harmonic mean of 15.7. Their density-of-states mass, that of one band with both spins which would hold as many carriers as all their valleys do, is 10.6 mₑ. Two bands of one spin meet at the edge, to within 5 meV. The other spin's edge lies about 0.37 eV higher.", "Holes, whose edge lies at a point near k = (0.2, 0, −0.27): 16.3 mₑ at 2° from [101], 140 at 21° from a and 950 along b, with a harmonic mean of 43.1. Their density-of-states mass, that of one band with both spins which would hold as many carriers as all their valleys do, is 18.6 mₑ. Three bands of one spin meet at the edge, to within 5 meV. The other spin's edge lies about 3.78 eV lower.", "HSE06 puts the conduction bottom at Γ, so the electrons' masses may differ from these.", "HSE06 puts the valence top at Γ, so the holes' masses may differ from these.", "The gap of these bands, 2.33 eV, is well under HSE06's, 3.98, but HSE06 can overstate the gaps of such compounds, so either may be the nearer.", "The interpolation failed our checks on a uniform k-mesh of 88 points, so these masses are from one of 176, with any finer points near the band edges.", "The remaining notes are on the crystal's structure and ground state.", "The crystal's relaxation moved far from the starting structure.", "The magnetic order is undecided, since the lowest states are too close to rank with confidence."], "on_the_method": {"known_error": "We have no test on magnets or on bands as narrow as its electrons' and holes', whose masses depend strongly on the functional and the U, and whose real carriers often hop as small polarons."}}, "run_times": {"this_property": ["r²SCAN+U single point with band energies, 15 runs (64 atoms, 48 k-points, spin-polarised): from 65 s (bands at 2 k-points) to 10 min (bands at 320 k-points) on 16 vCPUs, summing to 69 min.", "BoltzTraP2, band interpolation and Boltzmann transport (64 atoms, 11 bands, 159 irreducible k-points): 5 s on 4 vCPUs (AMD EPYC).", "BoltzTraP2, band interpolation and Boltzmann transport (64 atoms, 11 bands, 1,097 irreducible k-points): 29 s on 32 vCPUs (AMD EPYC).", "Together these used 19 vCPU-hours."]}}